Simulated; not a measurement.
{"formula": "SrMgSi", "space_group": "Pnma", "property": "relaxed structure and formation energy", "method": {"name": "r²SCAN", "program": "dft", "known_error": "On alloys and other crystals with few anions or none in our tests, it missed measured formation enthalpies by 0.05 eV per atom and volumes by 1.5% on average."}, "notes": ["A learned potential took the relaxation's first steps, and DFT finished it. No distortion of lower symmetry was looked for, except any that an order of spins or orbitals brings, so the crystal may be unstable against one.", "The hull is built from a list of measured and predicted phases of these elements, in the same method. Most of those were relaxed by a learned potential and then loosely by DFT, which in a few left the potential's cell as it was.", "A real form can lie above another if it is made at high pressure or temperature. DFT can also misrank two forms, as r²SCAN puts rutile above anatase, and hcp Co above bcc."], "caution": "Some of these results are doubtful; see the notes after them.", "structure": {"cell": {"a": 7.819, "b": 4.595, "c": 8.478}, "sites": [["Sr", "4c", 0.0144, 0.25, 0.184], ["Mg", "4c", 0.1426, 0.25, 0.5644], ["Si", "4c", 0.2822, 0.25, 0.8919]], "relaxed_in": "r²SCAN", "before_relaxation": {"source": "a calculated one from the Materials Project", "space_group": "Pnma", "cell": {"a": 7.82, "b": 4.596, "c": 8.464}, "sites": [["Sr", "4c", 0.0146, 0.25, 0.1842], ["Mg", "4c", 0.1435, 0.25, 0.564], ["Si", "4c", 0.2826, 0.25, 0.8913]]}}, "values": {"formation_energy_eV_per_atom": -0.465, "energy_above_hull_meV_per_atom": 12, "cohesive_energy_eV_per_atom": 3.19, "band_gap_eV": 0.24, "gap_is_direct": false, "least_direct_gap_eV": 0.27, "density_g_per_cm3": 3.05, "volume_Å3_per_atom": 25.39, "magnetic_order": "none", "dimensions_of_bonding": 3, "is_polar": false, "nearest_neighbours_Å": {"Mg–Si": 2.79, "Sr–Si": 3.24}, "neighbours": {"Sr": "5 Si (1 at 3.24, 2 at 3.30 and 2 at 3.33 Å), 6 Mg at 3.37 to 3.67 Å and 2 Sr at 3.88 Å", "Mg": "4 Si (2 at 2.79, 1 at 2.84 and 1 at 2.98 Å), 6 Sr at 3.37 to 3.67 Å and 2 Mg at 3.38 Å", "Si": "4 Mg (2 at 2.79, 1 at 2.84 and 1 at 2.98 Å) and 5 Sr (1 at 3.24, 2 at 3.30 and 2 at 3.33 Å)"}, "lowest_mixture_of_other_formulas": [{"formula": "Sr3Mg4Si4", "space_group": "Immm", "share_of_atoms": 0.786, "formation_energy_eV_per_atom": -0.417, "structure_is_from": "Alexandria"}, {"formula": "Sr2Si", "space_group": "Pnma", "share_of_atoms": 0.143, "formation_energy_eV_per_atom": -0.463, "structure_is_from": "the Materials Project"}, {"formula": "SrMg2", "space_group": "P6_3/mmc", "share_of_atoms": 0.071, "formation_energy_eV_per_atom": -0.111, "structure_is_from": "the Materials Project"}], "energy_above_that_mixture_meV_per_atom": -64}, "notes_on_the_results": {"notes": ["With a gap as narrow as this crystal's, r²SCAN can put the wrong valley lowest, as it does in Ge.", "The formation energy is relative to fcc Sr (ferromagnetic in r²SCAN, unlike the real metal; the moments lower it by about 8 meV per atom), hcp Mg and diamond Si.", "The crystal lies 12 meV per atom above another structure of this formula, one built by analogy with a form of BaMgSi, in space group P4/nmm. That structure has a formation energy of −0.477 eV per atom and 25.9 Å³ per atom, and is listed with 6 atoms in its primitive cell. On its own mesh of k-points, that structure's gap is zero in r²SCAN.", "The relaxed crystal is itself among the listed phases, one from the Materials Project, and the Materials Project or the COD lists a sample in its space group.", "No moments survive from a start with parallel spins.", "The band gap is indirect, from a point near k = (0, 0.06, 0) to Γ. At their nearest, the two edges' k-points lie 0.08 Å⁻¹ apart. The least direct gap lies at Γ. Here k is in the reciprocal axes of the conventional cell.", "In r²SCAN, a gap as narrow as this crystal's is often half the real one, or less."]}, "run_times": {"relaxation_and_ground_state": ["r²SCAN single point, 4 runs (12 atoms): from 3 s (54 k-points, light settings) to 16 s (128 k-points) on 4 vCPUs, summing to 44 s.", "r²SCAN relaxation (12 atoms, 60 k-points, 5 steps): 14 s on 4 vCPUs (AMD EPYC 9R05).", "r²SCAN single point with band energies, 5 runs (12 atoms, 90 k-points): from 6 s (bands at 4 k-points) to 34 s (bands at 111 k-points) on 4 vCPUs (Intel Xeon 6975P-C), summing to 69 s.", "Together these used 8.5 vCPU-minutes."]}}